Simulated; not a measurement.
{"formula": "InTe", "space_group": "Fm-3m", "property": "the optical frequencies, with the atoms that move in each", "method": {"name": "lattice dynamics at Γ, starting from the crystal as relaxed in LDA", "program": "our DFT code", "run_in": "LDA", "as_run": ["Our DFT code calculated the vibrations at Γ by perturbation theory in LDA, for the relaxed crystal."], "in_general": "The harmonic frequencies at the zone centre of the primitive cell are calculated in the ground state's own method and magnetic order, for a metal or an insulator. They leave out the longitudinal shift, anharmonicity and the rest of the zone, so they can't show that a crystal is stable. Against 15 or more crystals' measurements, r²SCAN's and HSE06's highest frequency was typically 2 or 3% off, more if soft. Our DFT code gives the force constants, or VASP the forces on displaced atoms, from which our own scripts take them. The scripts impose the crystal's symmetry and the acoustic sum rule, and find the modes."}, "notes": ["Our DFT code calculated the vibrations at Γ by perturbation theory in LDA, for the relaxed crystal."], "values": {"lowest_optical_vibration_at_Γ_in_cm⁻¹": 93, "highest_vibration_at_Γ_without_the_longitudinal_shift_in_cm⁻¹": 93}, "structure": {"cell": {"a": 6.098}, "sites": [["In", "4a", 0, 0, 0], ["Te", "4b", 0.5, 0.5, 0.5]], "relaxed_in": "LDA", "starting_structure": "a measured one from the Crystallography Open Database"}, "notes_on_the_results": {"notes": ["Optical vibrations at Γ in cm⁻¹: 93 (×3). Its kinetic energy is 53% In and 47% Te.", "Each element's frequency in cm⁻¹, if one of its atoms moved in every primitive cell, all in step, with the other atoms held, as a root mean square over sites and directions: In 67 and Te 64. The root mean square of all the frequencies at Γ, with the three acoustic ones as zero, is 66 cm⁻¹."]}, "run_times": {"this_calculation": ["Our DFT code, LDA DFPT Γ-point phonons with their ground state (2 atoms, 15×15×15 k-mesh): 20 s on 4 vCPUs (AMD EPYC)."]}}